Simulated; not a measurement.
{"formula": "Li2Pb2WO6", "space_group": "P-3", "property": "spin–orbit splittings at the band edges", "method": {"name": "r²SCAN with spin–orbit coupling", "program": "dft", "known_error": "In our tests on 11 semiconductors with no atom heavier than tellurium, r²SCAN's split-off energies were typically 5% under the measured ones (in Carrier and Wei, arXiv:cond-mat/0403409), while its gaps are usually too narrow, and its spin splittings have had only one test against measurement (Sakano et al., arXiv:1205.3005)."}, "notes": ["The bands, and so the gap, were made self-consistent with spin–orbit coupling, with no atom moved.", "The crystal has an inversion, which with time reversal keeps every level twofold, so no band's spins are split.", "The ground state's gap with the coupling is from another run, whose band edges were sought in another way.", "The remaining notes are on the crystal's structure and ground state.", "The gap in r²SCAN+rVV10 is typically 20 to 30% too narrow, by our tests."], "structure": {"cell": {"a": 5.158, "c": 7.054}, "sites": [["Li", "2d", "1/3", "2/3", 0.0731], ["Pb", "2d", "1/3", "2/3", 0.6561], ["W", "1a", 0, 0, 0], ["O", "6g", 0.0141, 0.3135, 0.8459]], "relaxed_in": "r²SCAN+rVV10", "starting_structure": "a calculated one from the Alexandria database"}, "values": {"r²SCAN_gap_without_the_coupling_eV": 2.35, "r²SCAN_gap_with_the_coupling_eV": 2.25, "valence_top_at": "Γ", "conduction_bottom_at": "M", "valence_spin_splitting_meV": 0, "valence_spin_splitting_coefficient_α_eV_Å": 0, "conduction_spin_splitting_meV": 0, "conduction_spin_splitting_coefficient_α_eV_Å": 0}, "ground_state": {"method": "r²SCAN+rVV10", "program": "dft", "energy_above_hull_meV_per_atom": 91, "magnetic_order": "none"}, "notes_on_the_results": {"notes": ["Without the coupling, neither edge is a threefold level that lies clear of the other bands, so no split-off energy is given."]}, "run_times": {"this_property": ["r²SCAN single point, 2 runs (11 atoms): 16 s (72 k-points) and 22 s (294 k-points) on 4 vCPUs (Intel Xeon).", "r²SCAN single point with band energies, 5 runs (11 atoms, 72 k-points): from 13 s (bands at 69 k-points) to 19 s (bands at 42 k-points) on 4 vCPUs (Intel Xeon), summing to 87 s.", "r²SCAN+SOC single point with band energies (11 atoms, 72 k-points, with a search for the band edges over many further k-points): 7 s on 16 vCPUs (Intel Xeon).", "Together these used 10 vCPU-minutes."]}}